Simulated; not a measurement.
{"formula": "HoNiSi2", "space_group": "Cmcm", "property": "relaxed structure and formation energy", "method": {"name": "r²SCAN", "program": "our DFT code", "known_error": "On compounds of trivalent lanthanides with 4f in the core in our tests, it missed measured volumes by 1.5% and five formation enthalpies by 0.1 eV per atom on average. Its competing phases and elements may have used one too. Put on one zero, their energies agreed within 0.13 meV per atom in nine of ten, but about one magnetic run in fifty ended in another state."}, "notes": ["A learned potential took the relaxation's first steps, and DFT finished it. No distortion of lower symmetry was looked for, except any that an order of spins or orbitals brings, so the crystal may be unstable against one.", "The hull is built from a list of measured and predicted phases of these elements, in the same method. Most of those were relaxed by a learned potential and then loosely by DFT, which in a few left the potential's cell as it was.", "The states at the Fermi level are averaged over about 0.1 eV.", "A label such as Si1 counts that element's sites, in the structure's order.", "Our list of phases has no other structure of this formula, so none was compared.", "Ho is calculated as trivalent, with its 4f electrons held in the core, so their moment and levels are left out. Its PAW file is pslibrary's, regenerated with an added f projector that was set by agreement with VASP."], "values": {"formation_energy_eV_per_atom": -0.876, "energy_above_hull_meV_per_atom": 0, "band_gap_eV": 0.0, "states_at_fermi_level_per_eV_per_atom": 0.33, "unenhanced_sommerfeld_coefficient_mJ_per_K2_per_mol_of_atoms": 0.78, "density_g_per_cm3": 7.31, "volume_Å3_per_atom": 15.89, "magnetic_order_without_4f_moments": "none", "dimensions_of_bonding": 3, "is_polar": false, "nearest_neighbours_Å": {"Ni–Si": 2.24, "Ho–Si": 2.99}, "neighbours": {"Ho": "10 Si (4 at 2.99, 4 at 3.07 and 2 at 3.10 Å) and 4 Ni at 3.02 Å", "Ni": "5 Si (1 at 2.24, 2 at 2.30 and 2 at 2.31 Å) and 4 Ho at 3.02 Å", "Si1": "1 Ni at 2.24 Å, 2 Si at 2.37 Å and 6 Ho (4 at 2.99 and 2 at 3.10 Å)", "Si2": "4 Ni (2 at 2.30 and 2 at 2.31 Å), 4 Si at 2.79 Å and 4 Ho at 3.07 Å"}, "shortest_distances_of_other_pairs_Å": {"Ni–Ni": 3.67, "Ho–Ho": 3.94}, "lowest_mixture_of_other_formulas": [{"formula": "Ho2Ni3Si5", "space_group": "Ibam", "share_of_atoms": 0.625, "formation_energy_eV_per_atom": -0.815, "structure_is_from": "the Materials Project"}, {"formula": "Ho2NiSi3", "space_group": "Fmmm", "share_of_atoms": 0.375, "formation_energy_eV_per_atom": -0.902, "structure_is_from": "Alexandria"}], "energy_above_that_mixture_meV_per_atom": -28}, "structure": {"cell": {"a": 3.949, "b": 16.345, "c": 3.938}, "sites": [["Ho", "4c", 0, 0.1062, 0.25], ["Ni", "4c", 0, 0.3228, 0.25], ["Si", "4c", 0, 0.4599, 0.25], ["Si", "4c", 0, 0.7497, 0.25]], "relaxed_in": "r²SCAN", "before_relaxation": {"source": "a calculated one from the Materials Project", "space_group": "Cmcm", "cell": {"a": 3.967, "b": 16.344, "c": 3.927}, "sites": [["Ho", "4c", 0, 0.106, 0.25], ["Ni", "4c", 0, 0.3227, 0.25], ["Si", "4c", 0, 0.4597, 0.25], ["Si", "4c", 0, 0.7501, 0.25]]}}, "measured": ["The measured magnetic order of its Ho atoms is antiferromagnetic, by magnetic measurements, on a polycrystal, at low temperature (Zhang et al., AIP Advances, 2018). The calculation holds the 4f electrons of Ho in the core, and so leaves out their moments.", "The measured Néel temperature of its Ho atoms is 10.5 K, by magnetic measurements, on a polycrystal (Zhang et al., AIP Advances, 2018). The calculation holds the 4f electrons of Ho in the core, and so leaves out their moments.", "A real order can be non-collinear, or repeat over a longer distance than any of the few arrangements that are calculated."], "notes_on_the_results": {"notes": ["The formation energy is relative to hcp Ho (with weak ferromagnetic 5d moments in r²SCAN; another order or stacking of that metal may lie slightly lower), ferromagnetic fcc Ni and diamond Si.", "The relaxed crystal is itself among the listed phases, one from the Materials Project, and the Materials Project or the COD lists a sample in its space group.", "Formation energies here have false steps from one lanthanide to the next. The energy above the hull mostly cancels these steps. These calculations overstate the lanthanides' contraction. In our r²SCAN tests against measured cells, insulators' volumes were typically 2% too large with Pr or Nd and 1 to 2% too small with Dy to Tm, against 0.5% too large with Y, La or Lu.", "No lower state came from starting with parallel or opposed spins."]}, "run_times": {"relaxation_and_ground_state": ["The learned potential PET-OMat, first guess at the structure, which DFT may not use (8 atoms): 8 s on 4 vCPUs (AMD EPYC).", "Our DFT code, r²SCAN single point, 10 runs (8 atoms): from 8 s (270 k-points, light settings) to 22 s (270 k-points, spin-polarised, light settings) on 4 vCPUs (AMD EPYC), summing to 2.1 min.", "Our DFT code, r²SCAN single point, 4 runs (16 atoms, spin-polarised, light settings): from 10 s (160 k-points) to 21 s (192 k-points) on 16 vCPUs (AMD EPYC), summing to 54 s.", "Our DFT code, r²SCAN relaxation, 2 runs (8 atoms, 5 steps): 10 s (720 k-points) and 12 s (320 k-points) on 16 vCPUs (AMD EPYC).", "Our DFT code, r²SCAN single point with band energies (8 atoms, 360 k-points, bands at 286 k-points): 9 s on 16 vCPUs (AMD EPYC).", "Together these used 32 vCPU-minutes."]}}